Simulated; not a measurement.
{"formula": "MgTe2", "space_group": "Pa-3", "property": "dielectric response", "method": {"name": "r²SCAN perturbation theory for the field, and r²SCAN+rVV10 finite displacements for the vibrations, at 0 K", "program": "dft", "known_error": "In our tests against measurements, in r²SCAN, electronic permittivities of main-group and closed-shell compounds were typically 4% too high (65 crystals), and static ones under 20 were 4% off (85, mostly measured at room temperature)."}, "notes": ["In our tests on crystals that have gaps under 1.5 eV and no Pb or Bi, the electronic permittivity was up to 40% off.", "The indices and the reflectance, at normal incidence, hold well below the gap and above the vibrations, and the polarisability is by Clausius and Mossotti's relation.", "Tensors have x along a and y in the plane of a and b, and a Born tensor is that of the atom at its site's listed position, with a row for each direction of the field.", "The listed frequencies are harmonic, at Γ and transverse, with each degenerate set given once. Stability away from Γ wasn't calculated.", "The values leave out spin–orbit coupling.", "The remaining notes are on the crystal's structure and ground state.", "The gap in r²SCAN+rVV10 is typically 20 to 30% too narrow, by our tests."], "caution": "Some of these results are doubtful; see the notes after them.", "structure": {"cell": {"a": 7.044}, "sites": [["Mg", "4a", 0, 0, 0], ["Te", "8c", 0.3868, 0.3868, 0.3868]], "relaxed_in": "r²SCAN+rVV10", "starting_structure": "a measured one from the Crystallography Open Database"}, "values": {"static_permittivity": 12.5, "electronic_permittivity": 8.76, "ionic_permittivity": 3.7, "refractive_index": 2.96, "principal_refractive_indices": [2.959, 2.959, 2.959], "birefringence": 0.0, "reflectance_below_the_gap": 0.245, "electronic_polarisability_Å3_per_formula_unit": 15.0, "static_permittivity_tensor": [[12.5, 0, 0], [0, 12.5, 0], [0, 0, 12.5]], "electronic_permittivity_tensor": [[8.76, 0, 0], [0, 8.76, 0], [0, 0, 8.76]], "born_charges_e": [{"site": "Mg", "mean": 2.5, "tensor": [[2.5, 0.24, -0.33], [-0.33, 2.5, 0.24], [0.24, -0.33, 2.5]]}, {"site": "Te", "mean": -1.25, "tensor": [[-1.25, 0.42, 0.31], [0.31, -1.25, 0.42], [0.42, 0.31, -1.25]]}], "infrared_active_frequencies_cm-1": [63, 81, 187, 210, 223], "permittivity_that_each_adds": [0.0, 0.01, 0.42, 2.11, 1.15], "other_optical_frequencies_cm-1": [61, 67, 94, 108, 108, 184, 186, 198, 207], "highest_polar_longitudinal_frequency_cm-1": 255}, "ground_state": {"method": "r²SCAN+rVV10", "program": "dft", "energy_above_hull_meV_per_atom": 0, "magnetic_order": "none"}, "notes_on_the_results": {"notes": ["The least direct gap is only 1.35 eV in r²SCAN, whose gaps are usually too narrow, so the electronic permittivity and the figures that follow from it may be too large. In our tests r²SCAN's ε∞ was 7% above measurement in GaAs, but 29% in Cu₂O, whose band edge has d states.", "Of the 3.70 that the ions add to the mean permittivity, 2.11 comes from the vibration at 210 cm⁻¹ (kinetic energy 90% Mg and 10% Te), 1.15 from that at 223 cm⁻¹ (96% Mg) and 0.42 from that at 187 cm⁻¹ (86% Mg and 14% Te). The polar vibrations' mean frequency, weighted by what each adds and taken over inverse squares, is 210 cm⁻¹.", "The lowest optical vibration's kinetic energy is 89% Te and 11% Mg, and the highest one's 96% Mg.", "The structure's symmetry forbids piezoelectricity."]}, "run_times": {"this_property": ["r²SCAN+rVV10 finite-difference Γ-point phonons with their ground state (12 atoms, 5×5×5 k-mesh): 48 s on 16 vCPUs (AMD EPYC).", "r²SCAN DFPT permittivity and Born charges with their ground state (12 atoms, 5×5×5 k-mesh, 5×5×5 k-mesh for the density and further k-points of its own for the field's response): 15 s on 16 vCPUs (AMD EPYC).", "Together these used 17 vCPU-minutes."]}}